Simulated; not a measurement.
{"formula": "CoTeSe", "space_group": "P3m1", "property": "one free layer's structure and bands, and the energy to peel it off the crystal", "method": {"name": "r²SCAN+rVV10", "program": "dft", "known_error": "In our tests its exfoliation energies lay within the wide scatter of measurements for three crystals and 35% under the one measurement for a fourth, and of gapless layers only graphene has been compared, whose work function it put 0.3 eV too low."}, "notes": ["Energies are for each Å² that the layer has in the crystal.", "The layer is polar, so its work functions are for its lower face and then its upper one, by the heights in its structure.", "The layer's values leave out spin–orbit coupling.", "The shortest contact between the crystal's layers is Te–Se.", "The layer was relaxed with about 14 Å of vacuum between its images, keeping its symmetry, and wasn't tested for distortions or unstable vibrations. Its cell is converged to about 0.3% by its stress, with any steps made between relaxations in fixed cells.", "The space group and the ground state are the bulk crystal's, as are the sizes of the errors in the later notes, though their warnings about the method hold for the layer too."], "structure": {"free_layer": {"layer_group_in_its_standard_setting": "p3m1", "cell": {"a": 3.439, "b": 3.439, "gamma": 120.0}, "columns": ["element", "x", "y", "height_Å"], "atoms": [["Co", 0.0, 0.0, -0.197], ["Te", 0.6667, 0.3333, 1.435], ["Se", 0.3333, 0.6667, -1.435]], "relaxed_in": "r²SCAN+rVV10"}, "bulk_crystal": {"cell": {"a": 3.596, "c": 5.375}, "sites": [["Co", "1a", 0, 0, 0], ["Te", "1b", "1/3", "2/3", 0.2674], ["Se", "1c", "2/3", "1/3", 0.7865]], "relaxed_in": "r²SCAN+rVV10", "starting_structure": "a calculated one from the Materials Project"}}, "values": {"exfoliation_energy_meV_per_Å2": 35.5, "exfoliation_energy_meV_per_atom": 132, "exfoliation_energy_without_relaxing_the_layer_meV_per_Å2": 43.0, "layer_band_gap_eV": 0.0, "layer_states_at_fermi_level_per_eV_per_atom": 0.45, "layer_work_function_eV": [5.55, 4.93], "layer_step_in_vacuum_level_eV": 0.62, "layer_magnetic_order": "none", "layer_thickness_between_outermost_nuclei_Å": 2.87, "layer_strain_when_freed_percent": -4.4, "layer_spacing_in_the_crystal_Å": 5.37, "shortest_contact_between_layers_Å": 3.48}, "ground_state": {"method": "r²SCAN+rVV10", "program": "dft", "energy_above_hull_meV_per_atom": 54, "magnetic_order": "none"}, "run_times": {"this_property": ["r²SCAN+rVV10 single point, 8 runs (3 atoms): from 9 s (256 k-points, cell with vacuum) to 59 s (3,328 k-points) on 4 vCPUs, summing to 3.9 min.", "r²SCAN+rVV10 single point (3 atoms, 3,328 k-points): 21 s on 16 vCPUs (AMD EPYC).", "r²SCAN+rVV10 relaxation in a fixed cell, 5 runs (3 atoms, 256 k-points, cell with vacuum): from 10 s (4 steps) to 16 s (5 steps) on 4 vCPUs (AMD EPYC), summing to 65 s.", "r²SCAN+rVV10 single point with band energies (3 atoms, 256 k-points, bands at 168 k-points, cell with vacuum): 21 s on 4 vCPUs (AMD EPYC).", "Together these used 27 vCPU-minutes."]}}